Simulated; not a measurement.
{"property": "core-level binding energies and their shifts (XPS)", "surface": "bare CoSi₂(111), ending in a Si–Co–Si trilayer", "species": "SiH3(NMe2) ((dimethylamino)silane), after a reaction on the surface. It is split into C2H8NSi (bonded to the surface's Co and Si) and H (bonded to the surface's Co and Si). Within the adsorbate 1 Si–H bond opened.", "structure_from": "r²SCAN+rVV10 in our DFT code relaxed it, after a search with a learned potential. That search was for the whole adsorbate and met this product on the way, so other products may lie lower, and the barrier to it wasn't calculated. In that functional it lies at -2.77 eV from the clean slab and the free adsorbate.", "series": ["Core levels of the products of the adsorption of the dimethylaminosilanes on bare CoSi₂(111), ending in a Si–Co–Si trilayer, changing the number of amino groups", "Core levels of the products of the adsorption of the monoaminosilanes on bare CoSi₂(111), ending in a Si–Co–Si trilayer, changing the amino group", "Core levels of the products of the adsorption of SiH3(NMe2) on bare silicides and aluminides, changing the compound"], "slab": "The slab was cut from the bulk crystal, with 3 Si–Co–Si trilayers. The lowest is held at the bulk's places. Here its cell has 55 Si, 27 Co, 9 H, 2 C and N in all, on 1.10 nm², which makes 0.91 of the added species per nm².", "definition": "A binding energy is the energy that takes one electron out of that atom's core shell, with the other electrons relaxed and the nuclei held, as in the main line of an X-ray photoelectron spectrum (XPS). It counts from the Fermi level. For a shift from a gas, the clean face's work function is added. A shift is this line less the other, so that a positive one is a higher binding energy. Its initial-state part is the change in the depth of the shell's Kohn–Sham level without a hole, and its final-state part is the rest, which is negative where the hole is better screened. Satellites, multiplets and vibrations are left out.", "method": "Plane-wave PAW DFT in VASP 6.6.1, in r²SCAN, RPBE and PBEsol, all on that one structure, with a cutoff of 450 eV, real-space projectors, Gaussian smearing of 0.15 eV, a shifted 3×3 mesh, and the Coulomb kernel cut off across the vacuum. The PAW files are Si_GW, Co, H, C and N_GW. Each energy is the difference of two self-consistent total energies, with and without the hole (ΔSCF). The hole is spherical and has no spin, and the rest of the core is frozen. The runs have no spin. The electron goes to the Fermi level. Our own classical correction, for a charge and its mirror image with the calculated dipole, takes out the repulsion of the hole's periodic images. Charges are Bader's, from critic2, and count the hole's own. They're only a rough guide to a shift, since a hole makes its atom's basin swell, and the border between two atoms of one element moves easily. So a species' gain of Bader electrons overstates what the hole draws from the slab, most of all where its atom is bonded to the surface. A bond here is a distance within about 0.4 Å of the sum of two covalent radii. For H that is 0.3 Å, so a line's fragment may be named without an H that bridges to the surface.", "scale": "The calculation gives only differences, so each functional is made to match one measured line of each element, which no shift depends on: Si 2p3/2 at 107.1 eV in SiH4 gas (our estimate from the 107.3 eV that Ozaki et al., 2016 give for Si 2p, which we take for the doublet's centre); N 1s at 405.52 eV in NH3 gas (as given by Jana and Herbert, 2023); C 1s at 290.84 eV in CH4 gas (as given by Wang and Chong, 2025); Co 2p3/2 at 778.06 eV from the Fermi level in CoTe₂ (as given by Shelke et al., 2025).", "known_errors": "Our lab check was on faces of metals, clean and with atoms or small molecules. r²SCAN missed 19 measured shifts of the substrate's own top atoms by 0.07 eV on average, or 20% of their mean size (RPBE by 0.06 eV and PBEsol by 0.06 eV), and by 0.1 at most, and had the right sign in 15 of the 15 of 0.2 eV or more. It missed 34 binding energies by 0.20 eV on average, or 0.05% (RPBE by 0.26 eV and PBEsol by 0.27 eV), and by 0.7 at most. In a change of those from one species or surface to another it missed by 0.29 eV, or 23% of the changes' mean size. That met our own marks. It had no case like this one, with such a species on this sort of substrate, so these values' errors may be larger. The scale of Co is set in a metallic crystal, and carries over to other materials less well. On such scales r²SCAN's binding energies of gases were off from measurements by -0.1 to +0.1 eV for Sn, -1.2 to -0.3 eV for Ti, -1.1 to -0.3 eV for Cr, +0.3 to +0.4 eV for Fe and +0.2 to +0.9 eV for Co (at most 0.3%), and no other element was tested. A distance between such a line and another element's has that error too, and shifts between like compounds should be surer. On the molecules by which we chose the PAW files, r²SCAN's shifts differed on average from those of all-electron PySCF, whose whole core relaxes, by 0.18 eV for Si (7%; 6 molecules; 0.11 eV in the final-state part alone), 0.04 eV for N (1%; 8 molecules; 0.02 eV in the final-state part alone), 0.05 eV for C (1%; 10 molecules; 0.03 eV in the final-state part alone) and 0.04 eV for Co (5%; 2 molecules; 0.17 eV in the final-state part alone). In tests on Al, Cu or Ru, a line moved by 0.02 eV on average and 0.07 at most with the holes twice as far apart, at the same coverage (6 holes, in PBEsol); by 0.01 eV on average and 0.02 at most with a finer k-mesh (6 holes, in PBEsol); by 0.04 eV on average and 0.14 at most with a cutoff of 600 eV and exact projectors (6 holes, in r²SCAN). At the top of a tall species the holes' distance moved one by 0.11 eV. No thicker slab of a metal was tested. No shift of a surface species from a free molecule was checked against measurements, and such a one also has the error of the face's vacuum level. The lines are for this coverage, and include the field of the species in the other cells. In three PBEsol tests outside metals, a quarter of the coverage moved a line by 0.14 to 0.37 eV, or 14 to 27% of the species' change to the vacuum level. A line also depends on its structure: bonds 0.02 Å shorter moved one molecule's Hf 4f by 0.22 eV.", "substrate": {"about": "Its own lines are of a hole in a supercell of 81 atoms of the bulk crystal, at the slab's calculated lattice. The scales' crystals have lattices of their own, so even a pure metal's line can differ a little from the one that sets its scale.", "binding_energy_eV": {"Co 2p3/2": {"r²SCAN": 778.54, "RPBE": 778.61, "PBEsol": 778.59}, "Si 2p3/2": {"r²SCAN": 99.39, "RPBE": 99.5, "PBEsol": 99.58}}, "clean_face's_work_function_eV": {"r²SCAN": 5.29, "RPBE": 5.06, "PBEsol": 5.2}, "work_function_with_the_species_in_r²SCAN_eV": 4.26}, "lines": [{"line": "Si 2p3/2", "atom": "Si1", "which_is": "Si in C2H8NSi, bonded to 2 H and N, and to Co of the surface", "atoms_like_it_with_itself": 1, "bond_lengths_ang": {"H": [1.49, 1.49], "N": [1.89], "surface Co": [2.25]}, "height_over_the_clean_face's_outermost_heavy_atom_ang": 1.7, "binding_energy_eV": {"r²SCAN": 100.16, "RPBE": 100.2, "PBEsol": 100.21}, "shifts": [{"from": "the substrate's own line", "eV": {"r²SCAN": 0.77, "RPBE": 0.71, "PBEsol": 0.63}, "initial-state_part_in_r²SCAN_eV": 0.04, "final-state_part_in_r²SCAN_eV": 0.73}, {"from": "free SiH3(NMe2)'s Si bonded to 3 H and N", "eV": {"r²SCAN": -1.26, "RPBE": -1.4, "PBEsol": -1.27}, "initial-state_part_in_r²SCAN_eV": 1.69, "final-state_part_in_r²SCAN_eV": -2.95}], "in_r²SCAN": {"bader_charge_without_and_with_the_hole_e": [1.99, 1.19], "species'_gain_of_bader_electrons_with_the_hole": 0.99, "correction_for_the_hole's_images_already_included_eV": -0.02}}, {"line": "N 1s", "atom": "N2", "which_is": "N in C2H8NSi, bonded to 2 C and Si, and to Si of the surface", "atoms_like_it_with_itself": 1, "bond_lengths_ang": {"C": [1.48, 1.48], "Si": [1.89], "surface Si": [1.94]}, "height_over_the_clean_face's_outermost_heavy_atom_ang": 2.0, "binding_energy_eV": {"r²SCAN": 399.32, "RPBE": 399.36, "PBEsol": 399.48}, "shifts": [{"from": "free SiH3(NMe2)'s N bonded to 2 C and Si", "eV": {"r²SCAN": 0.27, "RPBE": 0.11, "PBEsol": 0.18}, "initial-state_part_in_r²SCAN_eV": 3.06, "final-state_part_in_r²SCAN_eV": -2.79}], "in_r²SCAN": {"bader_charge_without_and_with_the_hole_e": [-1.63, -1.4], "species'_gain_of_bader_electrons_with_the_hole": 0.53, "correction_for_the_hole's_images_already_included_eV": -0.04}}, {"line": "C 1s", "atom": "C3", "which_is": "C in C2H8NSi, bonded to 3 H and N", "atoms_like_it_with_itself": 2, "bond_lengths_ang": {"H": [1.09, 1.09, 1.09], "N": [1.48]}, "height_over_the_clean_face's_outermost_heavy_atom_ang": 2.8, "binding_energy_eV": {"r²SCAN": 285.61, "RPBE": 285.64, "PBEsol": 285.59}, "shifts": [{"from": "free SiH3(NMe2)'s C bonded to 3 H and N", "eV": {"r²SCAN": -0.64, "RPBE": -0.78, "PBEsol": -0.74}, "initial-state_part_in_r²SCAN_eV": 1.5, "final-state_part_in_r²SCAN_eV": -2.14}], "in_r²SCAN": {"bader_charge_without_and_with_the_hole_e": [0.24, -0.8], "species'_gain_of_bader_electrons_with_the_hole": 0.46, "correction_for_the_hole's_images_already_included_eV": -0.08}}, {"line": "Co 2p3/2", "atom": "Co4", "which_is": "surface Co bonded to 7 Si, and to Si of the species", "atoms_like_it_with_itself": 1, "bond_lengths_ang": {"Si": "2.23 to 2.43", "species Si": [2.25]}, "height_over_the_clean_face's_outermost_heavy_atom_ang": -0.5, "binding_energy_eV": {"r²SCAN": 778.77, "RPBE": 778.8, "PBEsol": 778.78}, "shifts": [{"from": "the substrate's own line", "eV": {"r²SCAN": 0.23, "RPBE": 0.2, "PBEsol": 0.19}, "initial-state_part_in_r²SCAN_eV": 0.27, "final-state_part_in_r²SCAN_eV": -0.04}], "in_r²SCAN": {"bader_charge_without_and_with_the_hole_e": [-1.19, -0.88], "correction_for_the_hole's_images_already_included_eV": 0.0}}, {"line": "Si 2p3/2", "atom": "Si5", "which_is": "surface Si bonded to 3 Co and 2 Si, and to N of the species", "atoms_like_it_with_itself": 1, "bond_lengths_ang": {"Co": [2.27, 2.28, 2.31], "Si": [2.59, 2.6], "species N": [1.94]}, "height_over_the_clean_face's_outermost_heavy_atom_ang": 0.1, "binding_energy_eV": {"r²SCAN": 99.54, "RPBE": 99.63, "PBEsol": 99.7}, "shifts": [{"from": "the substrate's own line", "eV": {"r²SCAN": 0.15, "RPBE": 0.13, "PBEsol": 0.13}, "initial-state_part_in_r²SCAN_eV": 0.15, "final-state_part_in_r²SCAN_eV": 0.0}], "in_r²SCAN": {"bader_charge_without_and_with_the_hole_e": [0.97, 0.08], "correction_for_the_hole's_images_already_included_eV": 0.0}}, {"line": "Co 2p3/2", "atom": "Co6", "which_is": "surface Co bonded to H and 7 Si", "atoms_like_it_with_itself": 1, "bond_lengths_ang": {"H": [1.6], "Si": "2.24 to 2.38"}, "height_over_the_clean_face's_outermost_heavy_atom_ang": -0.5, "binding_energy_eV": {"r²SCAN": 778.45, "RPBE": 778.5, "PBEsol": 778.5}, "shifts": [{"from": "the substrate's own line", "eV": {"r²SCAN": -0.09, "RPBE": -0.1, "PBEsol": -0.1}, "initial-state_part_in_r²SCAN_eV": 0.05, "final-state_part_in_r²SCAN_eV": -0.14}], "in_r²SCAN": {"bader_charge_without_and_with_the_hole_e": [-0.91, -0.65], "correction_for_the_hole's_images_already_included_eV": 0.0}}, {"line": "Si 2p3/2", "atom": "Si7", "which_is": "surface Si bonded to H, 3 Co and 3 Si", "atoms_like_it_with_itself": 1, "bond_lengths_ang": {"H": [1.71], "Co": [2.2, 2.23, 2.24], "Si": [2.59, 2.59, 2.61]}, "height_over_the_clean_face's_outermost_heavy_atom_ang": 0.0, "binding_energy_eV": {"r²SCAN": 99.11, "RPBE": 99.21, "PBEsol": 99.31}, "shifts": [{"from": "the substrate's own line", "eV": {"r²SCAN": -0.28, "RPBE": -0.29, "PBEsol": -0.27}, "initial-state_part_in_r²SCAN_eV": -0.1, "final-state_part_in_r²SCAN_eV": -0.18}], "in_r²SCAN": {"bader_charge_without_and_with_the_hole_e": [0.87, -0.2], "correction_for_the_hole's_images_already_included_eV": 0.0}}], "agreement_of_the_functionals": {"shifts_whose_sign_they_agree_on": 7, "shifts_whose_sign_they_disagree_on": 0, "other_shifts_within_0.1_eV_of_zero_in_one_or_more": 1, "their_mean_span": "0.08 eV, or 18% of the shifts' mean size"}, "clean_face's_top_atoms'_binding_energies_in_r²SCAN_eV": ["Si bonded to 3 Co and 3 Si, 0.0 Å deep: 98.54", "Co bonded to 7 Si, 0.7 Å deep: 778.24", "Si bonded to 4 Co and 3 Si, 1.4 Å deep: 99.23", "Si bonded to 4 Co, 2.9 Å deep: 99.33"], "structure": {"about": "In Å, with z along the outward normal. The atoms with lines are numbered, and the rest of the species and the slab's nearest atoms follow.", "cell_ang": [[11.259, 0.0, 0.0], [-5.629, 9.75, 0.0], [0.0, 0.0, 22.0]], "atoms": ["Si1 0.00 0.00 0.00", "N2 1.81 -0.49 0.23", "C3 2.06 -1.72 1.02", "Co4 -0.04 0.41 -2.21", "Si5 1.93 -0.67 -1.69", "Co6 -1.91 3.65 -2.26", "Si7 0.00 2.60 -1.76", "H -0.19 1.08 1.02", "H -0.64 -1.21 0.61", "C 2.57 0.63 0.83", "H 3.64 0.45 0.73", "H 2.29 0.72 1.88", "H 2.33 1.56 0.32", "H 3.13 -1.96 0.98", "H 1.76 -1.55 2.06", "H 1.50 -2.55 0.60", "H -1.25 3.32 -0.84", "Co 1.83 3.65 -2.39", "Co 3.75 0.42 -2.52", "Si -3.84 2.57 -1.74", "Si -1.97 -0.71 -1.78", "Si -1.93 5.87 -1.77", "Co 1.84 -2.82 -2.45", "Si -1.90 1.50 -3.18", "Si -3.76 4.74 -3.19", "Si -0.05 -1.74 -3.17", "Si 1.84 1.47 -3.18", "Si -0.03 4.75 -3.20", "Si -1.91 3.66 -4.65", "Si -0.04 0.41 -4.64", "Si 3.74 -1.76 -3.20", "Si 3.74 2.60 -1.83", "Si -0.05 -3.91 -1.79", "Si 5.60 -0.67 -1.77"]}, "run_times": ["the ground state of a slab in VASP, in PBEsol and then RPBE and then r²SCAN (94 atoms): 1,058 s on 16 vCPUs (AMD EPYC).", "a core hole of a slab in VASP, in PBEsol and then RPBE and then r²SCAN, 7 runs (94 atoms): 1,027 to 2,213 s each on 16 vCPUs (AMD EPYC, Intel Xeon)."]}